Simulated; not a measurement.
{"title": "On amorphous HfOF₂, one Hf atom takes 2 I in exchange for the surface's halide", "sort": "ligand exchange", "process": "A model of a step in thermal atomic layer etching. Materials and reagents are varied systematically, so this pair needn't be a known or workable etch.", "surface": "amorphous HfOF₂. The reacting atom is one of the top Hf atoms, chosen for its bonds to F. As prepared it has 6 F as neighbours, of which 1 F is terminal. But the starting surface here is a rebuilt form that a search found, 0.24 eV below the prepared one in r²SCAN+rVV10, in which the Hf atom has moved 2.1 Å and has 6 F and 1 O as neighbours.", "notation": "Each energy is that of its equation's right side less the left, so it's negative where energy is released. What isn't in square brackets is a gas.", "series": [{"series": "On fluorides and fluorinated surfaces, a metal atom takes 2 I in exchange for the surface's halide", "what_changes": "the surface", "here": "amorphous HfOF₂"}, {"series": "On amorphous HfOF₂, one Hf atom takes 2 of an anionic ligand in exchange for the surface's halide", "what_changes": "the ligand", "here": "I"}, {"series": "On amorphous HfOF₂, one Hf atom takes one I after another", "what_changes": "their number", "here": 2}], "method": {"slab": "The slab is the lowest of 16 melts that were quenched within about 25 ps by the learned potential PET-MAD with D3(BJ). Both its sides were relaxed in r²SCAN+rVV10 before its lowest atoms were held. For this record DFT relaxed all but the 36 held atoms of the slab's 104 (Hf₂₆O₂₆F₅₂), in a periodic cell of 11.80 by 11.80 Å at 90° (1.39 nm²) that is 32.5 Å high.", "dft": "Plane-wave PAW DFT in our DFT code, with a cutoff of 570 eV (around which the plane waves fade out), the Γ point alone, Gaussian smearing of 0.02 eV and a dipole correction. Each gas is one molecule in a box, at the same cutoff. Structures were converged on r²SCAN+rVV10's own forces, to 0.03 eV/Å unless a doubt says otherwise, by our optimiser, in which a learned potential only chooses the next point. Each energy is then a single point with a search for lower electronic states, magnetic ones included. The values in HSE06-D3(BJ), rev-vdW-DF2, RPBE and ωB97M-V are such single points on r²SCAN+rVV10's structures, and not those methods' own minima or saddles. RPBE has no dispersion term, so can put a state that dispersion binds, as it does a large adsorbed molecule, far too high.", "search": "Each changed surface was searched with the potential PET-MAD-S 1.6, learned from r²SCAN without spin, with D3(BJ) added, in 144 to 624 relaxations from random starts, short hot dynamics, ligands placed anew and hops of anions. Only forms in which every ligand is whole and bonded to the reacting atom, and no other metal atom has moved by over 1.6 Å, were counted. Those counts include a deeper search, from new starts and with more moves of anions, for the surface with 2 I on its Hf atom and 2 F fewer and the surface without its Hf atom and 4 F. The vacancy was also searched without the limit on moves, which gained 0.1 eV at most. More starts were then made from these states' forms and their relatives' (with other ligands, or more or fewer, on this slab or a like one), and most were first relaxed and ranked with a second learned potential. Such a start led DFT to the given form of [the starting surface], [the surface with 1 I on its Hf atom and 1 F fewer] and [the surface with 2 I on its Hf atom and 2 F fewer]. This record's counts and times leave out that ranking, and the starts that weren't kept. Molecules' shapes and spins were searched with the learned potential OrbMol-v2. DFT relaxed the lowest one or few of each, and its own lowest is given. A lower form may exist."}, "known_errors": ["This sort missed our check against the temperatures at which chlorosilanes and TiCl₄ begin to etch fluoride powders, which tests only an order. Over 17 cases, the energy of an atom's whole removal from one flat face in r²SCAN+rVV10 put 28 of 38 like pairs (74%) in the measured order, where the mark was 75% and chance gives 50%. Those cases rest on seven slabs, and no other ligand or sort of surface was tested.", "A search with twice the effort and another seed led DFT to a form of one of the changed surfaces over 0.1 eV lower in 11 of 46 repeated cases (by up to 1.33 eV). Those repeats were made without any deeper search. On halides, slabs with 1.5 to 2.1 times the atoms changed 12 cases' energies by 0.076 eV on average (2.1% of their mean size), and by at most 0.22. VASP, on the same structures and where it found the same total moments, changed 26 cases' energies by 0.035 eV on average (1.3% of their mean size), and by at most 0.18. A finer k-mesh changed 24 cases' energies by 0.007 eV on average (0.2% of their mean size), and by at most 0.08.", "With two or more ligands on the atom, one search alone can miss a far lower form. ", "Molecules and crystals passed our check of the changes between like cases, against measured or tabulated enthalpies, which include the vibrations that these energies lack. r²SCAN+rVV10's mean errors, with their shares of the enthalpies' mean size, were 0.17 eV (5%) for 19 sublimations of halides, 0.10 eV (9%) for 13 gaseous dimers and adducts, 0.31 eV (33%) for 9 gas reactions that each exchange two to four F for Cl (half of it from InF₃ alone) and 0.33 eV (35%) for 4 reactions that form gaseous acetylacetonates. In the first two groups its values mostly lie above the enthalpies. On r²SCAN+rVV10's structures the four shares were 4, 8, 50 and 52% in HSE06-D3(BJ); 11, 10, 39 and 46% in rev-vdW-DF2; 43, 42, 41 and 53% in RPBE; 4, 5, 35 and 24% in ωB97M-V.", "Energies are electronic ones, extrapolated to no smearing, with no zero-point, thermal or entropy terms and no spin–orbit coupling. They hold for this slab and coverage, and the slab's size wasn't varied for this case.", "These are differences between minima. No barrier was calculated, nor any decomposition of the ligands, and each gas is the one written molecule, though some would condense or form larger ones."], "doubts": ["An amorphous surface has many unlike sites, and this is one site of one small model."], "values": [{"quantity": "energy to take up the last ligand from its acid", "definition": "[the surface with 1 I on its Hf atom and 1 F fewer] + HI → [the surface with 2 I on its Hf atom and 2 F fewer] + HF", "eV": {"r²SCAN+rVV10": 0.44, "HSE06-D3(BJ)": 0.07, "rev-vdW-DF2": 0.34, "ωB97M-V": 0.41}}, {"quantity": "energy for the atom to leave with its ligands", "definition": "[the surface with 2 I on its Hf atom and 2 F fewer] → [the surface without its Hf atom and 4 F] + HfF₂I₂", "eV": {"r²SCAN+rVV10": 2.98, "HSE06-D3(BJ)": 2.8, "rev-vdW-DF2": 2.2, "RPBE": 0.13, "ωB97M-V": 3.15}, "agreement": "The 4 methods with dispersion agree on the sign, and span 0.95 eV, or 32% of r²SCAN+rVV10's value. RPBE, without dispersion, has the same sign as r²SCAN+rVV10."}, {"quantity": "energy for the atom to leave as its plain halide", "definition": "[the starting surface] → [the surface without its Hf atom and 4 F] + HfF₄", "eV": {"r²SCAN+rVV10": 3.19, "HSE06-D3(BJ)": 2.64, "rev-vdW-DF2": 2.25, "ωB97M-V": 3.29}}, {"quantity": "energy of the whole removal from this site", "definition": "[the starting surface] + 2 HI → [the surface without its Hf atom and 4 F] + HfF₂I₂ + 2 HF", "eV": {"r²SCAN+rVV10": 3.83, "HSE06-D3(BJ)": 3.09, "rev-vdW-DF2": 2.98, "ωB97M-V": 3.95}}, {"quantity": "energy to take up the last ligand from another reagent", "definition": "[the surface with 1 I on its Hf atom and 1 F fewer] + SiI₄ → [the surface with 2 I on its Hf atom and 2 F fewer] + SiFI₃", "eV": {"r²SCAN+rVV10": -0.13, "rev-vdW-DF2": -0.16, "ωB97M-V": -0.17}}, {"quantity": "energy of the whole removal from this site by that reagent", "definition": "[the starting surface] + 2 SiI₄ → [the surface without its Hf atom and 4 F] + HfF₂I₂ + 2 SiFI₃", "eV": {"r²SCAN+rVV10": 2.69, "HSE06-D3(BJ)": 2.34, "rev-vdW-DF2": 1.98, "RPBE": -0.03, "ωB97M-V": 2.8}, "agreement": "The 4 methods with dispersion agree on the sign, and span 0.82 eV, or 30% of r²SCAN+rVV10's value."}], "notes": ["In the search for the surface with 2 I on its Hf atom and 2 F fewer, the learned potential met a form 0.18 eV below the given one, in which a ligand was no longer bonded to the reacting atom, and which DFT didn't calculate. That form was passed over, so the state may be metastable.", "With 2 I, 1 of the surface's own F has gone to a new site, and that state's energy includes this, on which the methods can differ much."], "states": {"about": "All of these are r²SCAN+rVV10's, unless a key names another method. An atom's number is its place in the cell, and a bonded neighbour is any atom within about 1.3 times the sum of the covalent radii. A slab's gap and edges are those of the whole thin slab at its k-points, surface states and underside included, so they aren't the material's own. Where a molecule has no bound empty level, its LUMO is a state of its box. The dipole is the whole cell's, and is positive where its positive end is on top. Numbers differ from state to state. Positions are those of the reacting atom, its ligands and their bonded neighbours, or of the atoms around a vacancy, with the vacuum along +z.", "each": [{"state": "the starting surface", "formula": "Hf₂₆O₂₆F₅₂", "other_starts_relaxed_by_dft_lie_higher_by_eV": [0.24], "bonded_neighbours_Å": {"Hf59": "F48 1.88, F13 2.02, F25 2.12, F28 2.12, F46 2.13, F42 2.18, O89 2.20"}, "bonds_that_tie_it_to_the_surface_Å": {"Hf59": [2.02, 2.12, 2.12, 2.13, 2.18, 2.2]}, "bader_charges_e": {"Hf59": 2.86}, "gap_eV": {"r²SCAN+rVV10": 4.99, "HSE06-D3(BJ)": 6.2}, "band_edges_from_the_vacuum_eV": {"r²SCAN+rVV10": {"highest_filled": -8.75, "lowest_empty": -3.75}, "HSE06-D3(BJ)": {"highest_filled": -9.54, "lowest_empty": -3.34}}, "dipole_e_Å": -0.16, "positions_Å": "F13 4.50 -0.51 15.27; F25 7.27 -3.07 15.65; F28 6.74 0.88 15.06; F42 4.94 -2.58 16.37; F46 8.11 -1.32 14.35; F48 6.92 -0.79 17.37; Hf59 6.40 -1.14 15.60; O89 5.67 -2.30 13.86"}, {"state": "the surface with 1 I on its Hf atom and 1 F fewer", "formula": "Hf₂₆O₂₆IF₅₁", "other_starts_relaxed_by_dft_lie_higher_by_eV": [0.27, 0.37, 0.38, 0.7], "bonded_neighbours_Å": {"Hf58": "F13 2.02, F25 2.12, F28 2.12, F45 2.13, F47 2.18, O88 2.18, I104 2.70"}, "bonds_that_tie_it_to_the_surface_Å": {"Hf58": [2.02, 2.12, 2.12, 2.13, 2.18, 2.18]}, "ligands'_bonds_to_metal_atoms_Å": ["I: I104–Hf58 2.70"], "rise_from_its_starting_place_Å": 0.02, "bader_charges_e": {"Hf58": 2.7, "I104": -0.52}, "gap_eV": {"r²SCAN+rVV10": 3.65, "HSE06-D3(BJ)": 4.49}, "dipole_e_Å": -0.14}, {"state": "the surface with 2 I on its Hf atom and 2 F fewer", "formula": "Hf₂₆O₂₆I₂F₅₀", "other_starts_relaxed_by_dft_lie_higher_by_eV": [0.24, 0.24, 0.36, 0.39, 0.39, 0.41], "bonded_neighbours_Å": {"Hf57": "F13 1.98, F27 2.03, F45 2.07, O87 2.16, I104 2.70, I103 2.95"}, "bonds_that_tie_it_to_the_surface_Å": {"Hf57": [1.98, 2.03, 2.07, 2.16]}, "ligands'_bonds_to_metal_atoms_Å": ["I: I103–Hf51 2.98, I103–Hf57 2.95", "I: I104–Hf57 2.70"], "rise_from_its_starting_place_Å": 0.04, "bader_charges_e": {"Hf57": 2.58, "I103": -0.54, "I104": -0.5, "sum over the ligands": -1.04}, "gap_eV": {"r²SCAN+rVV10": 3.53, "HSE06-D3(BJ)": 4.29}, "band_edges_from_the_vacuum_eV": {"r²SCAN+rVV10": {"highest_filled": -7.29, "lowest_empty": -3.76}, "HSE06-D3(BJ)": {"highest_filled": -7.7, "lowest_empty": -3.41}}, "dipole_e_Å": -0.09, "positions_Å": "F13 4.52 -0.64 15.54; F27 6.74 0.95 15.01; F45 8.19 -1.78 14.81; Hf51 3.66 -2.59 14.77; Hf57 6.47 -0.97 15.64; O87 5.79 -2.23 14.01; I103 5.49 -3.40 16.98; I104 7.63 -0.29 17.98"}, {"state": "HI", "formula": "HI", "bonded_neighbours_Å": {"H1": "I2 1.61"}, "bader_charges_e": {"H1": -0.06, "I2": 0.06}}, {"state": "HF", "formula": "HF", "bonded_neighbours_Å": {"H1": "F2 0.92"}, "bader_charges_e": {"H1": 0.72, "F2": -0.72}}, {"state": "the surface without its Hf atom and 4 F", "formula": "Hf₂₅O₂₆F₄₈", "other_starts_relaxed_by_dft_lie_higher_by_eV": [0.02, 0.25], "bonded_neighbours_Å": {"O84": "Hf52 2.00, Hf49 2.10, Hf50 2.25", "F23": "Hf49 1.91", "Hf52": "F45 1.90, F11 2.25, O84 2.00, O91 2.01, O81 2.18, O86 2.30", "F26": "Hf61 1.88", "Hf49": "F23 1.91, F5 2.12, O99 2.01, O85 2.07, O84 2.10, O98 2.19", "Hf61": "F26 1.88, F47 2.04, F34 2.06, F6 2.07, F33 2.09, F9 2.13, F17 2.20", "F44": "Hf70 1.89", "Hf54": "O81 2.01, O96 2.01, O99 2.02, O94 2.08, F24 2.04, F36 2.16"}, "gap_eV": {"r²SCAN+rVV10": 5.14, "HSE06-D3(BJ)": 6.32}, "dipole_e_Å": -0.27, "positions_Å": "F23 4.69 -2.60 16.43; F26 7.35 1.70 15.04; F44 -0.54 -2.48 16.90; Hf49 3.75 -2.59 14.77; Hf52 7.45 -3.10 13.52; Hf54 4.78 -5.40 12.50; Hf61 6.44 1.83 13.40; O84 5.61 -2.37 13.82"}, {"state": "HfF₂I₂", "formula": "HfI₂F₂", "bonded_neighbours_Å": {"Hf1": "F3 1.87, F2 1.87, I5 2.68, I4 2.68"}, "bader_charges_e": {"Hf1": 2.42, "F2": -0.68, "F3": -0.68, "I4": -0.54, "I5": -0.54}, "homo_lumo_gap_eV": {"r²SCAN+rVV10": 4.59, "HSE06-D3(BJ)": 5.25}, "positions_Å": "Hf1 7.78 8.17 7.57; F2 8.63 9.60 6.71; F3 6.63 7.38 6.34; I4 6.36 9.11 9.64; I5 9.62 6.38 8.35"}, {"state": "HfF₄", "formula": "HfF₄", "bonded_neighbours_Å": {"Hf1": "F5 1.89, F2 1.89, F4 1.89, F3 1.89"}, "bader_charges_e": {"Hf1": 2.78, "F5": -0.69}}, {"state": "SiI₄", "formula": "SiI₄", "bonded_neighbours_Å": {"Si1": "I5 2.44, I3 2.44, I2 2.44, I4 2.44"}, "bader_charges_e": {"Si1": 2.04, "I5": -0.51}}, {"state": "SiFI₃", "formula": "SiI₃F", "bonded_neighbours_Å": {"Si1": "F2 1.58, I5 2.42, I3 2.42, I4 2.42"}, "bader_charges_e": {"Si1": 2.5, "F2": -0.87, "I5": -0.54}}]}, "run_times": ["r²SCAN+rVV10 relaxation in our DFT code, with the learned potential PET-MAD choosing the steps, 26 runs (99 to 104 atoms): 48 to 323 s each on 16 vCPUs (AMD EPYC, AMD EPYC 9755, Intel Xeon, Intel Xeon 6975P-C).", "r²SCAN+rVV10 single point in our DFT code, with a search for lower electronic states, 26 runs (99 to 104 atoms): 113 to 420 s each on 16 vCPUs (AMD EPYC, AMD EPYC 9755, Intel Xeon, Intel Xeon 6975P-C).", "search for low forms with the learned potential PET-MAD and D3(BJ), 7 runs (99 to 104 atoms): 1,666 to 4,129 s each on 16 vCPUs (AMD EPYC).", "search for low forms with the learned potential PET-MAD and D3(BJ) (104 atoms): 1,740 s on 32 vCPUs (AMD EPYC).", "rev-vdW-DF2 single point in our DFT code, with a search for lower electronic states, 5 runs (99 to 104 atoms): 53 to 150 s each on 16 vCPUs (AMD EPYC, AMD EPYC 9755).", "RPBE single point in our DFT code, with a search for lower electronic states, 5 runs (99 to 104 atoms): 50 to 140 s each on 16 vCPUs (AMD EPYC, AMD EPYC 9755, Intel Xeon).", "HSE06-D3(BJ) single point in our DFT code, with a search for lower electronic states, 3 runs (104 atoms): 22 to 24 s each on one H100.", "ωB97M-V single point in our DFT code, with a search for lower electronic states, 3 runs (104 atoms): 55 to 67 s each on one H100.", "search for a molecule's low forms with the learned potential OrbMol-v2, 6 runs (2 to 5 atoms): 9 to 16 s each on 8 vCPUs (AMD EPYC, Intel Xeon).", "r²SCAN+rVV10 relaxation of a molecule in our DFT code, with the learned potential OrbMol-v2 choosing the steps, 6 runs (2 to 5 atoms): 12 to 27 s each on 16 vCPUs (AMD EPYC).", "r²SCAN+rVV10 single point of a molecule in our DFT code, with a search for lower electronic states, 6 runs (2 to 5 atoms): 32 to 74 s each on 8 vCPUs (AMD EPYC).", "rev-vdW-DF2 single point of a molecule in our DFT code, with a search for lower electronic states, 6 runs (2 to 5 atoms): 18 to 40 s each on 8 vCPUs (AMD EPYC).", "RPBE single point of a molecule in our DFT code, with a search for lower electronic states, 6 runs (2 to 5 atoms): 9 to 23 s each on 8 vCPUs (AMD EPYC).", "HSE06-D3(BJ) single point of a molecule in our DFT code, with a search for lower electronic states, 2 runs (2 atoms): 19 to 23 s each on 8 vCPUs (AMD EPYC).", "ωB97M-V single point of a molecule in our DFT code, with a search for lower electronic states, 2 runs (2 atoms): 66 to 90 s each on 8 vCPUs (AMD EPYC).", "HSE06-D3(BJ) single point in our DFT code, with a search for lower electronic states, 2 runs (99 atoms): 599 to 848 s each on 16 vCPUs (AMD EPYC, Intel Xeon).", "ωB97M-V single point in our DFT code, with a search for lower electronic states, 2 runs (99 atoms): 1,665 to 1,842 s each on 16 vCPUs (AMD EPYC).", "HSE06-D3(BJ) single point of a molecule in our DFT code, with a search for lower electronic states, 4 runs (5 atoms): 11 to 17 s each on one H200.", "ωB97M-V single point of a molecule in our DFT code, with a search for lower electronic states, 3 runs (5 atoms): 18 to 22 s each on one H200.", "ωB97M-V single point of a molecule in our DFT code, with a search for lower electronic states (5 atoms): 17 s on one H100."]}